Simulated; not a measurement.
{"formula": "CuBS2", "space_group": "I-42d", "property": "point defect", "of": {"defect": "S vacancy"}, "method": {"name": "DD-RSH-CAM supercell at one k-point, with the atoms held where r²SCAN left them after a search in PBEsol, and corrected for its size", "program": "VASP 6.6.1, with our DFT code for the band gap and the permittivities, and pydefect 0.10.1 for the correction", "known_error": "Seven anion vacancies' levels were 0.2 eV from measured ones on average."}, "notes": ["Charges from +2 to −2 were calculated, in a supercell of 64 atoms whose images lie 10.0 Å apart. There, at one mean-value k-point, away from Γ, VASP relaxed 14 defect structures with PBEsol, and then, with r²SCAN, the best at each charge that the defect held. A relaxation stops, often at its first step in the second functional, once it is predicted to gain under 4 meV more in the first or 8 meV in the second, and that gain is counted. One that runs out of steps may have up to 50 meV left. The size correction (after Kumagai and Oba) uses a static permittivity of 9.0 to 9.2 by axis.", "The remaining notes are on the crystal's structure and ground state.", "r²SCAN puts Cu's and Ag's filled d levels too high, so such a compound's gap is typically 0.6 to 1.1 eV too narrow, and can close."], "caution": "Some of these results are doubtful; see the notes after them.", "structure": {"cell": {"a": 4.988, "c": 9.042}, "sites": [["Cu", "4a", 0, 0, 0], ["B", "4b", 0, 0, 0.5], ["S", "8d", 0.303, 0.25, 0.125]], "relaxed_in": "r²SCAN", "starting_structure": "a calculated one from the Materials Project"}, "values": {"host_band_gap_eV": 3.12, "stable_charges": [2, 0, -1, -2], "further_charges_may_be_stable": true, "transition_levels": [{"charges": "+2/0", "above_valence_band_eV": 1.18, "below_conduction_band_eV": 1.94}, {"charges": "0/-1", "above_valence_band_eV": 1.72, "below_conduction_band_eV": 1.4}, {"charges": "-1/-2", "above_valence_band_eV": 2.63, "below_conduction_band_eV": 0.49}]}, "ground_state": {"method": "r²SCAN", "program": "our DFT code", "energy_above_hull_meV_per_atom": 0, "magnetic_order": "none"}, "notes_on_the_results": {"notes": ["VASP then ran DD-RSH-CAM on five of the defect's structures and on the perfect cell, with the atoms held. Those are the states that were stable in r²SCAN or might become so, and the hybrid hasn't tested any other charge. The valence-band top is the perfect cell's highest level, moved by r²SCAN's step from its k-point to the true top, and the gap of 3.1 eV is DD-RSH-CAM's by our DFT code. DD-RSH-CAM's share of exact exchange falls from 100% at short range to 13% at long range, which is the inverse of the crystal's electronic permittivity, and is half way between at 0.3 Å. In our tests DD-RSH-CAM gives Cu₂O its measured gap, but makes those of CuCl, CuBr and CuI 0.5 to 0.8 eV too wide.", "As the Fermi level rises through the gap, the defect's charge goes from +2 to 0, then −1, then −2. (+2/0) lies 1.18 eV above the valence-band top and 1.94 eV below the conduction-band bottom. It takes more than one electron at once (negative U), and there the charge +1 lies 0.16 eV higher. (0/−1) lies 1.72 eV above the valence-band top and 1.40 eV below the conduction-band bottom. (−1/−2) lies 2.63 eV above the valence-band top and 0.49 eV below the conduction-band bottom.", "Counting from the valence-band top, the study from r²SCAN's energies, in HSE06's gap of 2.8 eV, has (+2/0) at 0.77 eV; (0/−1) at 1.56 eV; (−1/−2) at 2.29 eV. That puts (+2/0) 1.99 eV, (0/−1) 1.20 eV and (−1/−2) 0.47 eV below HSE06's conduction-band bottom.", "At a charge of +2, its 2 nearest B (at first 1.95 Å away) move about 0.65 Å outwards, and its 2 nearest Cu (at first 2.26 Å away) move about 0.3 Å outwards. At a charge of 0, one Cu atom nearby moves 1.8 Å towards the site, and then has 2 B at 2.16 Å and 2 Cu at 2.37 to 2.89 Å. At a charge of −1, with one unpaired electron and 67% of the atoms' spin on two B and one Cu, one Cu atom nearby moves 1.9 Å, into the empty site, and then has 2 B at 2.06 to 2.10 Å and 2 Cu at 2.32 to 2.88 Å, while one other Cu atom moves 1.0 Å towards the site. At a charge of −2, one Cu atom nearby moves 2.2 Å, into the empty site, and then has 2 B at 1.96 Å and 1 Cu at 2.26 Å.", "At a charge of 0, DD-RSH-CAM leaves a force of 0.7 eV/Å, net of any in the perfect cell, on an atom, so that state might gain up to some tenths of an eV by relaxing.", "At a charge of −1 and −2 it has in effect become Cu on S's site beside a vacancy of Cu. No barrier to that change was calculated, so a plain vacancy may persist, with other levels. Only the nearest neighbours are listed, so longer bonds may be left out.", "The study in r²SCAN has these doubts, which the hybrid hasn't tested. With the Fermi level at the conduction-band bottom, B on S's site and a distant vacancy of B together cost 2.7 eV less, so there this vacancy may turn into such a pair."]}, "run_times": {"this_property": ["Our DFT code, r²SCAN DFPT permittivity and Born charges with their ground state (8 atoms, 128 k-points, 128-point k-mesh for the density and further k-points of its own for the field's response): 16 s on 4 vCPUs (AMD EPYC).", "Our DFT code, RPA@r²SCAN dielectric matrix at one q-point with its ground state (8 atoms, 9 k-points, 1,010 empty bands, 150 eV screening cutoff): 18 s on 16 vCPUs (AMD EPYC).", "Our DFT code, DD-RSH-CAM single point (8 atoms, 75 k-points): 14 s on 16 vCPUs (AMD EPYC).", "Our DFT code, DD-RSH-CAM's screened stand-in single point with band energies (8 atoms, 75 k-points, bands at 2 k-points): 26 s on 16 vCPUs (AMD EPYC).", "Our DFT code, r²SCAN single point (8 atoms, 75 k-points): 4 s on 4 vCPUs (AMD EPYC).", "Our DFT code, HSE06 single point with band energies (8 atoms, 75 k-points, bands at 2 k-points): 20 s on 16 vCPUs (AMD EPYC).", "Our DFT code, r²SCAN single point with band energies (8 atoms, 6×6×6 k-mesh, bands at 4 k-points): 6 s on 4 vCPUs (AMD EPYC).", "Our DFT code, r²SCAN DFPT Γ-point phonons, permittivity and Born charges with their ground state (8 atoms, 128 k-points, 128-point k-mesh for the density and further k-points of its own for the field's response): 12 s on 16 vCPUs (AMD EPYC).", "pydefect, finite-size charge corrections, 19 runs: 1 to 3 s each on 4 vCPUs, summing to 50 s.", "Its runs, timed or not, include those on the perfect crystal, and the semilocal search for the defect's structures."]}}